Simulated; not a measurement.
{"title": "Infrared bands before and after a step. SnCl₄(g) → SnCl₃* + Cl*, at two bonded surface atoms (bare Si and bare Si) on otherwise H-covered Si(110)", "sort": "dissociative adsorption", "process": "epitaxy on Si from the vapour, or its doping, pretreatment or contamination", "equation": "SnCl₄(g) → SnCl₃* + Cl*", "surface": "H-covered Si(110): unreconstructed. Each dangling bond bears H, except at the reacting site. The site is two bonded surface atoms (Si and Si), which are bare. What it costs to uncover a site isn't counted. In the equation, * marks a group on the surface.", "molecules": ["tin tetrachloride"], "series": [{"series": "dissociative adsorption, as the reaction changes (crystal: Si; face: (110); cover of the other sites: H; at two bonded surface atoms (bare Si and bare Si))", "what_changes": "the reaction", "here": "SnCl₄(g) → SnCl₃* + Cl*"}, {"series": "dissociative adsorption, as the face changes (reaction: SnCl₄(g) → SnCl₃* + Cl*; crystal: Si; cover of the other sites: H)", "what_changes": "the face", "here": "(110), at two bonded surface atoms (bare Si and bare Si)"}, {"series": "dissociative adsorption, as the crystal changes (reaction: SnCl₄(g) → SnCl₃* + Cl*; face: (110); cover of the other sites: H; site: two bonded surface atoms)", "what_changes": "the crystal", "here": "Si, at two bonded surface atoms (bare Si and bare Si)"}, {"series": "dissociative adsorption, as the site changes (reaction: SnCl₄(g) → SnCl₃* + Cl*; crystal: Si; face: (110); cover of the other sites: H)", "what_changes": "the site", "here": "at two bonded surface atoms (bare Si and bare Si)"}], "method": {"structures": "The slab has 5 atomic layers, and was built at the bulk's r²SCAN+rVV10 lattice constants. Its lowest layer is held, as is the underside's ending of H. The top's reconstruction and cover were chosen, and weren't tested against others. A learned potential (or in a few steps a rule) proposed the step's product, and r²SCAN+rVV10 in our DFT code relaxed it and the surface before the step. Lower forms may exist. The periodic cell is 11.53 by 10.87 Å at 90°, with about 10 Å of vacuum along z. For this record each method relaxed all but the 24 held atoms again, in that same cell, by our quasi-Newton optimiser on VASP's forces, to 0.015 eV/Å unless a doubt says otherwise.", "dft": "Plane-wave PAW DFT in VASP 6.6.1, with a cutoff of 520 eV, a 2×2 mesh of k-points shifted from Γ by 0.5 and 0.5 of a step, Gaussian smearing of 0.02 eV, a dipole correction, and no spin unless a note says so. A value is r²SCAN+rVV10's unless it names another method.", "vibrations": "Each method's force constants are from central differences of its forces, at ±0.03 Å, or ±0.015 Å for an H on C, N, O, F or another H. Only the atoms whose positions are listed move: the added and the reacting groups, some other groups whose bond to H the step stretches, shortens or turns, and some of the atoms that hold them. The others are held in place, and atoms that a translation of the slab relates share their constants.", "bands": "A band gathers nearby modes with one assignment, and gives their summed intensity and their mean wavenumber, weighted by the intensities of r²SCAN+rVV10's modes. Another method's modes, and those with every moving H replaced by D, are matched by overlap, and left out where that is poor. Modes under 300 cm⁻¹ aren't given, nor the slab's own, nor most that are dark because like groups move out of phase. A band's coupling is the kinetic energy that the held neighbours would have as free masses, as a share of its own. It's stated from 4%, where the band is less sure, and the band is left out from 8%, or from 30% for a ligand's own motion. Some that are given still lie among the slab's own phonons, and would mix with them.", "assignments": "Our code makes the assignments, by each bond's share of the potential energy and the bends' kinetic energies. Shares are rough for bends, and for bonds in a ring or a bridge, so a name with a share under half is unsure too. “On” lists a group's bonded neighbours, and a dash says nothing of a bond's order. Symmetric and antisymmetric compare a bridge's bonds to like atoms, and otherwise the like bonds of the atom that is named first. A force constant is the Cartesian one between the bond's two atoms, along the bond, and not a valence one.", "intensities": "An intensity is the usual double-harmonic one, per mole of cells, for only the named directions of the field. The normal one is from the slope of the whole cell's dipole, so it includes the slab's screening, and is that for a field in the vacuum. That slope is found from the forces in fields of ±0.1 V/Å. The in-plane one sums both directions, from PBEsol's Born charges by perturbation theory, with no dipole correction. These are rough on so few k-points, and what their sum misses zero by is taken off the slab's own heavy atoms. ", "anharmonicity": "“With anharmonicity” is an estimate for stretches of H, which takes each bond as a Morse oscillator whose exponent is from DFT's forces at ±0.06 Å, with one exponent for all of a carbon's H. It's rough for hydrogen-bonded groups."}, "known_errors": ["Against 31 measured bands of groups on semiconductors, r²SCAN+rVV10's wavenumbers (with anharmonicity for stretches of H, and otherwise harmonic) are a median 0.6% off, or 12 cm⁻¹, with 12 too high. 30 are within 6%, and the worst is 7% off. Of 23 differences of 20 cm⁻¹ or more between like bands, 23 have the right sign, and their median error is 30%. That passed our marks, which were a median of 2.5%, nine in ten within 6%, four signs in five, and differences to 50%.", "Intensities weren't checked on surfaces. In 21 measured bands of 8 small gases, r²SCAN+rVV10's are a median 18% off, and lie between 0.7 and 1.6 times the measured ones, which are themselves unsure by 10 to 20%.", "On 10 structures, letting one more shell of atoms move moved the bands above 1200 cm⁻¹ by a median of under 0.1% (at most 0.9%), and moved or split the lower ones by a median 0.7% (at most 7.4%). The former's intensities of over 10 km/mol changed by a median of under 1% (at most 87%).", "On 10 structures, a cutoff of 800 eV with finer grids (or on a metal a finer k-mesh and semicore shells) moved the bands above 1200 cm⁻¹ by a median 0.4% (at most 0.9%), and moved or split the lower ones by a median 0.2% (at most 2.1%). The former's intensities of over 10 km/mol changed by a median 3% (at most 25%).", "Wavenumbers are unscaled, and are for this one structure at rest, with its periodic images moving in phase. Overtones, Fermi resonances, line widths, temperature, other conformers and sites, and coupling to groups that are held are all left out."], "before_the_step": {"moving_atoms": "Si₄H₄", "modes_given": "12 of 24", "bands": [{"assignment": "Si–H stretch of SiH on three Si", "at": "Si4 Si8 Si9 Si10", "modes": 4, "harmonic_per_cm": {"r²SCAN+rVV10": 2141, "rev-vdW-DF2": 2064, "PBEsol": 2077}, "range_per_cm": [2132, 2155], "by_field_per_cm": {"normal": 2145, "in_plane": 2140}, "with_anharmonicity_per_cm": 2060, "harmonic_with_D_per_cm": 1539, "bond_Å": {"r²SCAN+rVV10": 1.495, "rev-vdW-DF2": 1.508, "PBEsol": 1.509}, "force_constant_eV_per_Å2": 15.8}, {"assignment": "bend of SiH on three Si", "at": "Si4 Si8 Si9 Si10", "modes": 8, "harmonic_per_cm": {"r²SCAN+rVV10": 626, "rev-vdW-DF2": 603, "PBEsol": 589}, "range_per_cm": [605, 642], "harmonic_with_D_per_cm": 467}], "agreement": "rev-vdW-DF2's wavenumbers lie a mean 3.6% below r²SCAN+rVV10's. PBEsol's wavenumbers lie a mean 4.4% below r²SCAN+rVV10's.", "positions_Å": "Si4 1.95 2.67 13.61; Si8 3.84 6.81 13.62; Si9 7.69 6.80 13.62; Si10 1.92 8.15 13.64; H75 1.90 3.56 14.81; H78 3.86 5.91 14.82; H79 7.69 5.91 14.83; H80 1.91 9.00 14.87"}, "after_the_step": {"moving_atoms": "SnSi₆H₄Cl₄", "modes_given": "17 of 45", "bands": [{"assignment": "Si–H stretch of SiH on three Si", "at": "Si4 Si8 Si9 Si10", "modes": 4, "harmonic_per_cm": {"r²SCAN+rVV10": 2182, "rev-vdW-DF2": 2108, "PBEsol": 2107}, "range_per_cm": [2180, 2194], "by_field_per_cm": {"normal": 2187, "in_plane": 2182}, "with_anharmonicity_per_cm": 2104, "harmonic_with_D_per_cm": 1569, "bond_Å": {"r²SCAN+rVV10": 1.488, "rev-vdW-DF2": 1.501, "PBEsol": 1.504}, "force_constant_eV_per_Å2": 16.4}, {"assignment": "bend of SiH on three Si", "at": "Si4 Si8 Si9 Si10", "modes": 8, "harmonic_per_cm": {"r²SCAN+rVV10": 627, "rev-vdW-DF2": 605, "PBEsol": 587}, "range_per_cm": [606, 655], "harmonic_with_D_per_cm": 469}, {"assignment": "Si–Cl stretch of Cl on Si", "at": "Cl84", "modes": 1, "harmonic_per_cm": {"r²SCAN+rVV10": 524, "rev-vdW-DF2": 502, "PBEsol": 515}, "harmonic_with_D_per_cm": 524, "bond_Å": {"r²SCAN+rVV10": 2.077, "rev-vdW-DF2": 2.097, "PBEsol": 2.083}, "force_constant_eV_per_Å2": 13.4}, {"assignment": "antisymmetric Sn–Cl stretch of Cl on Sn", "at": "Cl85 Cl86 Cl87", "modes": 2, "harmonic_per_cm": {"r²SCAN+rVV10": 354, "rev-vdW-DF2": 333, "PBEsol": 345}, "range_per_cm": [350, 359], "harmonic_with_D_per_cm": 354, "bond_Å": {"r²SCAN+rVV10": 2.341, "rev-vdW-DF2": 2.364, "PBEsol": 2.343}, "force_constant_eV_per_Å2": 11.7}, {"assignment": "symmetric Sn–Cl stretch of Cl on Sn", "at": "Cl85 Cl87", "share_percent": 43, "mixed_with": "motion of the slab's own bonds (42%)", "coupling_percent": 20, "modes": 2, "harmonic_per_cm": {"r²SCAN+rVV10": 354, "rev-vdW-DF2": 334, "PBEsol": 343}, "range_per_cm": [335, 370], "by_field_per_cm": {"normal": 347, "in_plane": 357}, "harmonic_with_D_per_cm": 349, "bond_Å": {"r²SCAN+rVV10": 2.344, "rev-vdW-DF2": 2.368, "PBEsol": 2.346}, "force_constant_eV_per_Å2": 11.5}], "agreement": "rev-vdW-DF2's wavenumbers lie a mean 4.5% below r²SCAN+rVV10's, and it agrees on the order of 3 of 3 pairs of bands 20 to 200 cm⁻¹ apart. PBEsol's wavenumbers lie a mean 3.4% below r²SCAN+rVV10's, and it agrees on the order of 3 of 3 pairs of bands 20 to 200 cm⁻¹ apart.", "positions_Å": "Si2 3.84 1.36 13.60; Si4 1.92 2.72 13.64; Si5 5.79 2.68 13.60; Si8 3.82 -4.00 13.67; Si9 7.71 -4.05 13.63; Si10 1.87 -2.69 13.58; H75 1.96 3.60 14.84; H78 3.75 -4.85 14.89; H79 7.76 -4.90 14.86; H80 1.76 -1.76 14.73; Sn83 3.92 0.33 16.04; Cl84 5.72 3.88 15.29; Cl85 5.92 0.82 17.14; Cl86 2.26 1.48 17.23; Cl87 3.62 -1.87 16.78"}, "difference_spectrum": {"about": "r²SCAN+rVV10's harmonic spectrum of the moving groups alone, after the step less before, for a field along the normal, with Gaussian lines 20 cm⁻¹ wide at half height. These are its largest peaks above 950 cm⁻¹ that come from the bands given, each as the km/mol of one line of the same height. A band that only shifts makes a loss beside a gain, though one of the two can be too low or too weak to be listed. Gases aren't included. Nor are any groups that were held, whose intensities can change by as much or more, as an adsorbate screens or turns them.", "peaks": [{"per_cm": 2186, "mostly": "Si–H stretch of SiH on three Si"}, {"per_cm": 2143, "mostly": "Si–H stretch of SiH on three Si"}], "held_groups": "By PBEsol's forces in fields of ±0.1 V/Å, and with each bond as a local mode, the held bonds' stretches' summed normal intensity goes from 42 to 16 km/mol for 6 Si–H."}, "run_times": ["r²SCAN+rVV10 relaxation in VASP, after a rough warm-up in PBEsol, 2 runs (82 to 87 atoms): 321 to 839 s each on 32 vCPUs (AMD EPYC).", "r²SCAN+rVV10 force constants and dipole derivatives by finite differences in VASP, after a rough warm-up in PBEsol, 6 runs (82 to 87 atoms): 1,916 to 4,284 s each on 32 vCPUs (AMD EPYC, Intel Xeon).", "r²SCAN+rVV10 forces in two fields along the normal in VASP, after a rough warm-up in PBEsol, 2 runs (82 to 87 atoms): 351 to 356 s each on 32 vCPUs (AMD EPYC).", "rev-vdW-DF2 relaxation in VASP, after a rough warm-up in PBEsol, 2 runs (82 to 87 atoms): 616 to 1,021 s each on 16 vCPUs (AMD EPYC).", "rev-vdW-DF2 force constants and dipole derivatives by finite differences in VASP, after a rough warm-up in PBEsol, 3 runs (82 to 87 atoms): 6,599 to 7,703 s each on 16 vCPUs (AMD EPYC, Intel Xeon).", "rev-vdW-DF2 forces in two fields along the normal in VASP, after a rough warm-up in PBEsol, 2 runs (82 to 87 atoms): 441 to 529 s each on 16 vCPUs (AMD EPYC).", "PBEsol relaxation in VASP, after a rough warm-up in PBEsol, 2 runs (82 to 87 atoms): 325 to 327 s each on 16 vCPUs (AMD EPYC, Intel Xeon).", "PBEsol force constants and dipole derivatives by finite differences in VASP, after a rough warm-up in PBEsol, 3 runs (82 to 87 atoms): 2,753 to 4,120 s each on 16 vCPUs (AMD EPYC).", "PBEsol Born charges by perturbation theory in VASP, after a rough warm-up in PBEsol, 2 runs (82 to 87 atoms): 1,225 to 1,997 s each on 16 vCPUs (AMD EPYC).", "PBEsol forces in two fields along the normal in VASP, after a rough warm-up in PBEsol, 2 runs (82 to 87 atoms): 242 to 325 s each on 16 vCPUs (AMD EPYC, Intel Xeon)."]}